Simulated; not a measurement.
{"formula": "C8H8O2", "space_group": "P-1", "property": "band gap", "method": {"name": "HSE06, without phonons or spin–orbit coupling, but for the values that name the coupling", "program": "dft", "known_error": "In our tests on crystals of molecules or rare-gas atoms, HSE06's gap was 2 to 4.6 eV narrower than our G₀W₀'s and 3.8 narrower than one measured band gap, though 0.3 above one edge of absorption."}, "notes": ["HSE06's band edges were sought on its k-mesh, at points where the ground state's bands lie at or near their edges, and where its own levels pointed to a narrower gap. So a place that symmetry doesn't fix is usually taken from those bands, and is only rough.", "Coordinates of k are in the reciprocal axes of the conventional cell."], "structure": {"cell": {"a": 7.12, "b": 7.224, "c": 7.805, "alpha": 95.94, "beta": 108.78, "gamma": 118.36}, "sites": [["C", "2i", 0.0841, 0.3862, 0.1583], ["C", "2i", 0.1653, 0.3133, 0.3244], ["C", "2i", 0.1892, 0.1326, 0.2985], ["C", "2i", 0.2185, 0.4235, 0.5076], ["C", "2i", 0.2634, 0.063, 0.4506], ["C", "2i", 0.2909, 0.3539, 0.6604], ["C", "2i", 0.3139, 0.1728, 0.6329], ["C", "2i", 0.3912, 0.0958, 0.7923], ["H", "2i", 0.105, 0.7287, 0.9301], ["H", "2i", 0.1141, 0.5494, 0.2047], ["H", "2i", 0.1515, 0.0476, 0.1574], ["H", "2i", 0.1747, 0.3908, 0.0678], ["H", "2i", 0.2072, 0.5678, 0.5313], ["H", "2i", 0.2838, 0.9242, 0.4305], ["H", "2i", 0.3332, 0.441, 0.8021], ["H", "2i", 0.4821, 0.1405, 0.0595], ["O", "2i", 0.4249, 0.9435, 0.7734], ["O", "2i", 0.4242, 0.2017, 0.9581]], "relaxed_in": "r²SCAN+rVV10", "starting_structure": "a measured one from the Crystallography Open Database"}, "values": {"band_gap_eV": 4.06, "gap_type": "indirect", "valence_top_at": "zone-boundary point k = (0.5, −0.5, 0)", "conduction_bottom_at": "zone-boundary point k = (0, 0.5, −0.5)", "least_direct_gap_eV": 4.18, "least_direct_gap_at": "near k = (0.14, −0.19, 0.4)", "band_gap_with_spin_orbit_eV": 4.06}, "ground_state": {"method": "r²SCAN+rVV10", "program": "dft", "energy_above_hull_meV_per_atom": 134, "band_gap_eV": 3.33, "magnetic_order": "none"}, "notes_on_the_results": {"notes": ["Spin–orbit coupling doesn't change the gap in r²SCAN on this structure, and so is taken not to change HSE06's.", "The remaining notes are on the crystal's structure and ground state.", "Its volume ends 6% smaller than in the measured structure from which it began. The calculation leaves out thermal and zero-point expansion."]}, "run_times": {"this_property": ["HSE06 single point with band energies (36 atoms, 3×3×3 k-mesh, bands at 9 k-points): 22 s on 16 vCPUs (AMD EPYC).", "r²SCAN single point, 2 runs (36 atoms): 5 s (36 k-points) and 11 s (144 k-points) on 16 vCPUs (AMD EPYC).", "r²SCAN single point with band energies, 3 runs (36 atoms, 36 k-points): from 7 s (bands at 30 k-points) to 11 s (bands at 67 k-points) on 16 vCPUs (AMD EPYC), summing to 29 s.", "r²SCAN+SOC single point with band energies (36 atoms, 36 k-points, with a search for the band edges over many further k-points): 15 s on 16 vCPUs (AMD EPYC).", "Together these used 22 vCPU-minutes.", "Of these, the runs added for a study of the band edges with spin–orbit coupling (methods run: r²SCAN, r²SCAN+SOC) used 16 vCPU-minutes.", "A calculation may also rest on runs that weren't added for it."]}}